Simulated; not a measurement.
{"series": "Selective deposition: each precursor, with no inhibitor, on two surfaces. The first is bare Cu(111), and the second is α-cristobalite SiO₂(101) with 4.9 NH₂ per nm²", "what_changes": "the precursor", "about": "These values are gathered from the members' own records, and the series may have further members that aren't given here. A pair of members is compared in the methods that have both. The methods disagree on it if two put it in opposite orders, each by more than any stated margin, and it's otherwise too close to tell if one is within that margin. Signs are counted likewise. A percentage is null where the mean size is within the margin. Agreement between methods doesn't show that they're right.", "quantities": [{"quantity": "log₁₀ of the precursor's uptake on the first surface over that on the second, at 250 °C"}, {"quantity": "the precursor's binding energy on the first clean surface less that on the second, in eV, which is negative where the first binds it more strongly", "methods_and_checks": ["Plane-wave PAW DFT, on periodic slabs. Learned potentials quenched any glass and proposed the poses and paths, and r²SCAN+rVV10 refined the lowest, so it gives the structures, bond lengths and charges. The other functionals' energies are single points on those structures, with hybrids only where the slab has a gap. A lower pose or path may exist, and only a few sorts of first reaction were searched. This method's transition states missed our check against measurements: r²SCAN+rVV10 put 18 of 19, mostly of small molecules on silicon and metals, lower against the gas than experiments do, and was off by 0.38 eV on average (76% of their mean size, or 3.7 decades in a rate at 250 °C), and rev-vdW-DF2 by 0.30 eV (59%). A second check judged r²SCAN+rVV10's mean errors by pass marks that we fixed beforehand. Its measurements are mostly of small molecules, and its desorptions mostly of weakly bound ones, near 200 K. The 55 free-energy barriers to desorption from metals were 22% off, mostly too high, which passes, but is no better than guessing one value for all (rev-vdW-DF2 was 30% off, mostly too low, and misses). Without Au and Ag r²SCAN+rVV10's error is 32%, which would miss. The 31 on bare oxides and graphite were 18% off, which passes (rev-vdW-DF2 was 29% off, and misses). The 20 prefactors of desorption were 1.5 decades off, mostly too high, which only just passes, but is no better than guessing one value for all. The 16 free-energy barriers to a first reaction on metals were 26% off, mostly too low, which misses (rev-vdW-DF2 was 26% off, mostly too low, and misses). The 14 free-energy barriers to a layer's decomposition on metals were 51% off, mostly too high, which misses, and is no better than guessing one value for all (rev-vdW-DF2 was 50% off, and misses). The worst was four times too high, in a perfect layer that left its fragments no free site, and 3 more layers gave no value. The 10 chances that a precursor reacts at a collision were 4.2 decades off, too high in 8, which misses, and is no better than guessing one value for all (rev-vdW-DF2 was 4.0 decades off, too high in 8, and misses). About half of those references are our estimates from the dose that saturates a face, whereas the calculation is for its best site. The 12 chances that H₂ or CH₄ reacts at a collision with a metal were 1.6 decades off, too high in 12, which passes (rev-vdW-DF2 was 1.0 decades off, too high in 10, and passes). The 43 full layers' densities were 27% off, which misses. On metals the outcome was right for 42 of 43 molecules that react on heating, and 18 of 27 that leave whole, which misses. Another 5 of its slowest cases hadn't ended. No rate was checked for a precursor of Mo, Ru or Hf, on a native oxide, or for any precursor on a layer. These are calculated steps on ideal slabs, and no forecast of whether or where a film grows, even where the methods agree. A rule that we built on such steps called 22 of 50 published cases of selective deposition rightly (44%), where always saying “no selectivity” gets 25."], "members": [{"member": "Hf(MeCp)₂Me(OMe) [methoxo(methyl)bis(methylcyclopentadienyl)hafnium]", "r²SCAN+rVV10": -0.22, "rev-vdW-DF2": -0.06, "optB88-vdW": 0.08}, {"member": "Hf(NEtMe)₄ [tetrakis(ethylmethylamido)hafnium]", "r²SCAN+rVV10": -1.0, "rev-vdW-DF2": -0.61, "optB88-vdW": -0.41}, {"member": "HfCl₄ [hafnium tetrachloride]", "r²SCAN+rVV10": 0.49, "rev-vdW-DF2": 0.71, "optB88-vdW": 0.89}, {"member": "HfCp(NMe₂)₃ [(cyclopentadienyl)tris(dimethylamido)hafnium]", "note": "Its binding on Cu(111) has these doubts. The bound molecule comes within 2.3 Å of its periodic image, so its energy includes that contact.", "r²SCAN+rVV10": -0.46, "rev-vdW-DF2": -0.03, "optB88-vdW": 0.07}], "agreement": {"margin": 0.05, "all methods": {"on_each_member's_sign": {"agree": 2, "disagree": 2}, "on_each_pair's_order": {"agree": 5, "disagree": 0, "too_close_to_tell": 1}}, "rev-vdW-DF2 against r²SCAN+rVV10": {"on_each_member's_sign": {"agree": 3, "disagree": 0, "too_close_to_tell": 1}, "on_each_pair's_order": {"agree": 5, "disagree": 0, "too_close_to_tell": 1}, "mean_difference": 0.3, "mean_absolute_difference_as_percent_of_the_mean_size": 55.3, "mean_absolute_difference_in_changes_between_members_as_percent_of_their_mean_size": 20.8}, "optB88-vdW against r²SCAN+rVV10": {"on_each_member's_sign": {"agree": 2, "disagree": 2}, "on_each_pair's_order": {"agree": 5, "disagree": 0, "too_close_to_tell": 1}, "mean_difference": 0.455, "mean_absolute_difference_as_percent_of_the_mean_size": 83.9, "mean_absolute_difference_in_changes_between_members_as_percent_of_their_mean_size": 21.2}}}]}